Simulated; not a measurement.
{"formula": "La8GaAl7O24", "space_group": "Pm-3m", "property": "electric field gradients and quadrupole couplings", "method": {"name": "r²SCAN", "program": "dft", "known_error": "In our tests on 74 crystals, 83 quadrupole couplings of various elements lay typically 10% from the measured ones, and within 25% four times in five, though small ones can be far off."}, "notes": ["The gradients are for atoms at rest. Vzz is the tensor's principal value of largest size. A coupling is the size of eQVzz/h, for the isotope's tabulated quadrupole moment Q (Stone, IAEA, INDC(NDS)-0833, 2021). A site's number counts its element's sites in the structure's order.", "The remaining notes are on the crystal's structure and ground state.", "The gap in r²SCAN is typically 20 to 30% too narrow, by our tests."], "structure": {"cell": {"a": 7.597}, "sites": [["La", "8g", 0.2506, 0.2506, 0.2506], ["Ga", "1a", 0, 0, 0], ["Al", "1b", 0.5, 0.5, 0.5], ["Al", "3c", 0, 0.5, 0.5], ["Al", "3d", 0.5, 0, 0], ["O", "6e", 0.2553, 0, 0], ["O", "6f", 0.2504, 0.5, 0.5], ["O", "12h", 0.2507, 0.5, 0]], "relaxed_in": "r²SCAN", "starting_structure": "a calculated one from the Materials Project"}, "values": {"sites": {"La": {"Vzz_1e21_V_per_m2": 0.81, "asymmetry": 0.0, "isotope": "139La", "quadrupole_coupling_size_MHz": 4.03, "highest_NQR_line_MHz": 0.863}, "Ga": {"Vzz_1e21_V_per_m2": 0.0}, "Al1": {"Vzz_1e21_V_per_m2": 0.0}, "Al2": {"Vzz_1e21_V_per_m2": 0.21, "asymmetry": 0.0, "Vzz_axis": "along ⟨100⟩ (towards a neighbouring O)", "isotope": "27Al", "quadrupole_coupling_size_MHz": 0.743, "highest_NQR_line_MHz": 0.223}, "Al3": {"Vzz_1e21_V_per_m2": -0.69, "asymmetry": 0.0, "Vzz_axis": "along ⟨100⟩ (towards a neighbouring O)", "isotope": "27Al", "quadrupole_coupling_size_MHz": 2.46, "highest_NQR_line_MHz": 0.737}, "O1": {"Vzz_1e21_V_per_m2": 3.03, "asymmetry": 0.0, "isotope": "17O", "quadrupole_coupling_size_MHz": 1.87, "highest_NQR_line_MHz": 0.562}, "O2": {"Vzz_1e21_V_per_m2": 1.79, "asymmetry": 0.0, "isotope": "17O", "quadrupole_coupling_size_MHz": 1.11, "highest_NQR_line_MHz": 0.332}, "O3": {"Vzz_1e21_V_per_m2": 1.74, "asymmetry": 0.17, "isotope": "17O", "quadrupole_coupling_size_MHz": 1.07, "highest_NQR_line_MHz": 0.32}}}, "ground_state": {"method": "r²SCAN", "program": "dft", "energy_above_hull_meV_per_atom": 8, "magnetic_order": "none"}, "notes_on_the_results": {"notes": ["By Löwdin's projections, Al2's p orbital along the axis of Vzz holds 0.46 electrons, and the two across it 0.46 each on average; Al3's p orbital along the axis of Vzz holds 0.47 electrons, and the two across it 0.46 each on average. These counts move charge from anions to cations, so they compare only between sites with like neighbours, and to about 0.03 electron. In our tests an imbalance of under 0.2 electron followed the gradient poorly."]}, "run_times": {"this_property": ["r²SCAN single point with electric field gradients (40 atoms, 5×5×5 k-mesh): 11 s on 16 vCPUs (AMD EPYC).", "r²SCAN single point (40 atoms, 5×5×5 k-mesh): 11 s on 16 vCPUs (AMD EPYC).", "Together these used 5.9 vCPU-minutes."]}}